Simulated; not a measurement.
{"material": "amorphous Hf₀.₉Ta₀.₁O₁.₄₉N₀.₃₇ on GaN", "family": "amorphous insulators on GaN and silicon carbide", "design": {"channel": "GaN", "host": "Hf", "guest": "Ta", "share": 0.1, "nitrogen": 0.2}, "what": "one periodic stack of amorphous Hf₀.₉Ta₀.₁O₁.₄₉N₀.₃₇ and GaN(0001), with two interfaces", "formula": "Ga120Hf34Ta4H18N136O63", "method": "Quenched from the melt with the learned potential PET-MAD, and partly relaxed in r²SCAN with the channel's inner planes held. The barriers use this stack's line-up, HSE06 edges for the channel, and dielectric-dependent PBE0 edges for the vibrating glass. The channel is two mirrored halves, whose backs are capped with hydrogen and face each other across a gap.", "check_against_measurements": {"summary": "Barriers for holes were compared with 18 photoemission values from three groups, mostly of simple oxides on GaN. A change of insulator within one group's values was 0.63 eV off, against 1.03 eV for predicting no change, but among the metal oxides alone it was hardly better than predicting no change. Barriers for electrons failed the same check (1.6 eV off, no better than no change), and oxynitrides, the interface's own dipole and the other properties are unchecked.", "properties": {"barrier for holes": {"bar": "missed, with an error in a change of 0.63 eV, where 0.5 was allowed and predicting no change gives 1.03", "least_change_taken_as_resolved": "0.65 eV"}}, "failed": {"barrier for electrons": "an error in a change of 1.63 eV, against a bar of 0.50 and 1.60 for predicting no change"}}, "known_limit": "Against 12 measured cases on GaN and SiC, ten of this method's conduction edges were within about 0.8 eV, as often high as low. MgO's was about 3 eV too low, and that of an oxide of Al and Ti 1.5 eV too high. So a change in the barrier for electrons between insulators was no better than predicting none.", "caveats": ["By our own rule, a cell is partly crystallised if its cations' strongest Bragg peak is over half a perfect crystal's. Glassy ones have 0.15 to 0.4 of it, and some lie between.", "The hybrid's gaps of these glasses can miss those of real films by about 2 eV either way. Silica's is 9.9 eV against a measured 8.9 (Afanas'ev and Stesmans, 2000), and MgO's barriers on GaN are 2.3 eV for holes and 0.1 for electrons, against a measured 1.2 and 2.8 (Supardan and colleagues, 2019)."], "against_photoemission": "This very pair wasn't compared. In the check's HfO₂ on GaN, the barrier for holes is 0.31 eV above the median of 2 series of measurements (whose values span 1.3 eV). Nitrogen moves the valence edge, and this design may miss by another amount.", "quench_ps": 13.8, "partly_crystallised": false, "strongest_bragg_peak_of_the_cations": 0.19, "barriers_ev": {"electrons": 1.209, "holes": 0.212}, "r2scan_gap_at_one_k_point_ev": 2.284, "largest_force_left_ev_angstrom": 0.096, "structure_from_learned_potential": {"lattice_angstrom": [[9.567, 5.524, 0.0], [-9.567, 5.524, 0.0], [0.0, 0.0, 45.217]], "sites_fractional": [["Ga", 0.9986, 0.5053, 0.6194], ["Ga", 0.1741, 0.8429, 0.6206], ["Ga", 0.0068, 0.0061, 0.618], ["Ga", 0.1668, 0.3311, 0.6183], ["Ga", 0.3336, 0.6653, 0.6188], ["Ga", 0.3395, 0.1693, 0.6224], ["Ga", 0.5024, 0.5057, 0.6204], ["Ga", 0.6703, 0.8366, 0.6218], ["Ga", 0.5057, 0.0007, 0.6199], ["Ga", 0.6681, 0.3372, 0.6205], ["Ga", 0.8337, 0.6722, 0.6213], ["Ga", 0.8377, 0.1662, 0.6224], ["N", 0.168, 0.6708, 0.6063], ["N", 0.3415, 0.0049, 0.6059], ["N", 0.1755, 0.1699, 0.6052], ["N", 0.3335, 0.4991, 0.6055], ["N", 0.502, 0.8324, 0.6066], ["N", 0.5025, 0.3383, 0.6072], ["N", 0.6688, 0.6711, 0.6064], ["N", 0.8358, 0.0018, 0.6062], ["N", 0.6724, 0.1707, 0.6077], ["N", 0.8326, 0.5049, 0.606], ["N", 0.003, 0.8351, 0.6063], ["N", 0.9994, 0.3362, 0.6074], ["Ga", 0.1668, 0.6676, 0.563], ["Ga", 0.3343, 0.0009, 0.5631], ["Ga", 0.1687, 0.167, 0.5625], ["Ga", 0.3337, 0.4998, 0.5626], ["Ga", 0.5007, 0.8333, 0.5631], ["Ga", 0.4998, 0.3336, 0.5636], ["Ga", 0.6672, 0.6674, 0.5632], ["Ga", 0.8331, 1.0, 0.5631], ["Ga", 0.6678, 0.1674, 0.5636], ["Ga", 0.8329, 0.5009, 0.563], ["Ga", 0.0001, 0.8328, 0.5631], ["Ga", 0.9993, 0.3333, 0.5633], ["N", 0.0, 0.5, 0.5489], ["N", 0.1667, 0.8333, 0.5489], ["N", 0.0, 0.0, 0.5489], ["N", 0.1667, 0.3333, 0.5489], ["N", 0.3333, 0.6667, 0.5489], ["N", 0.3333, 0.1667, 0.5489], ["N", 0.5, 0.5, 0.5489], ["N", 0.6667, 0.8333, 0.5489], ["N", 0.5, 0.0, 0.5489], ["N", 0.6667, 0.3333, 0.5489], ["N", 0.8333, 0.6667, 0.5489], ["N", 0.8333, 0.1667, 0.5489], ["Ga", 0.0, 0.5, 0.5056], ["Ga", 0.1667, 0.8333, 0.5056], ["Ga", 0.0, 0.0, 0.5056], ["Ga", 0.1667, 0.3333, 0.5056], ["Ga", 0.3333, 0.6667, 0.5056], ["Ga", 0.3333, 0.1667, 0.5056], ["Ga", 0.5, 0.5, 0.5056], ["Ga", 0.6667, 0.8333, 0.5056], ["Ga", 0.5, 0.0, 0.5056], ["Ga", 0.6667, 0.3333, 0.5056], ["Ga", 0.8333, 0.6667, 0.5056], ["Ga", 0.8333, 0.1667, 0.5056], ["N", 0.1667, 0.6667, 0.4915], ["N", 0.3333, 1.0, 0.4915], ["N", 0.1667, 0.1667, 0.4915], ["N", 0.3333, 0.5, 0.4915], ["N", 0.5, 0.8333, 0.4915], ["N", 0.5, 0.3333, 0.4915], ["N", 0.6667, 0.6667, 0.4915], ["N", 0.8333, 1.0, 0.4915], ["N", 0.6667, 0.1667, 0.4915], ["N", 0.8333, 0.5, 0.4915], ["N", 0.0, 0.8333, 0.4915], ["N", 1.0, 0.3333, 0.4915], ["Ga", 0.1667, 0.6667, 0.4482], ["Ga", 0.3333, 1.0, 0.4482], ["Ga", 0.1667, 0.1667, 0.4482], ["Ga", 0.3333, 0.5, 0.4482], ["Ga", 0.5, 0.8333, 0.4482], ["Ga", 0.5, 0.3333, 0.4482], ["Ga", 0.6667, 0.6667, 0.4482], ["Ga", 0.8333, 1.0, 0.4482], ["Ga", 0.6667, 0.1667, 0.4482], ["Ga", 0.8333, 0.5, 0.4482], ["Ga", 0.0, 0.8333, 0.4482], ["Ga", 1.0, 0.3333, 0.4482], ["N", 0.0, 0.5, 0.434], ["N", 0.1667, 0.8333, 0.434], ["N", 0.0, 0.0, 0.434], ["N", 0.1667, 0.3333, 0.434], ["N", 0.3333, 0.6667, 0.434], ["N", 0.3333, 0.1667, 0.434], ["N", 0.5, 0.5, 0.434], ["N", 0.6667, 0.8333, 0.434], ["N", 0.5, 0.0, 0.434], ["N", 0.6667, 0.3333, 0.434], ["N", 0.8333, 0.6667, 0.434], ["N", 0.8333, 0.1667, 0.434], ["Ga", 0.0, 0.5, 0.3908], ["Ga", 0.1667, 0.8333, 0.3908], ["Ga", 0.0, 0.0, 0.3908], ["Ga", 0.1667, 0.3333, 0.3908], ["Ga", 0.3333, 0.6667, 0.3908], ["Ga", 0.3333, 0.1667, 0.3908], ["Ga", 0.5, 0.5, 0.3908], ["Ga", 0.6667, 0.8333, 0.3908], ["Ga", 0.5, 0.0, 0.3908], ["Ga", 0.6667, 0.3333, 0.3908], ["Ga", 0.8333, 0.6667, 0.3908], ["Ga", 0.8333, 0.1667, 0.3908], ["N", 0.1667, 0.6667, 0.3766], ["N", 0.3333, 1.0, 0.3766], ["N", 0.1667, 0.1667, 0.3766], ["N", 0.3333, 0.5, 0.3766], ["N", 0.5, 0.8333, 0.3766], ["N", 0.5, 0.3333, 0.3766], ["N", 0.6667, 0.6667, 0.3766], ["N", 0.8333, 1.0, 0.3766], ["N", 0.6667, 0.1667, 0.3766], ["N", 0.8333, 0.5, 0.3766], ["N", 0.0, 0.8333, 0.3766], ["N", 1.0, 0.3333, 0.3766], ["H", 0.3333, 1.0, 0.354], ["H", 0.1667, 0.1667, 0.354], ["H", 0.3333, 0.5, 0.354], ["H", 0.5, 0.8333, 0.354], ["H", 0.6667, 0.6667, 0.354], ["H", 0.6667, 0.1667, 0.354], ["H", 0.8333, 0.5, 0.354], ["H", 0.0, 0.8333, 0.354], ["H", 1.0, 0.3333, 0.354], ["Ga", 0.009, 0.506, 0.0016], ["Ga", 0.1751, 0.8328, 0.0008], ["Ga", 0.0017, 0.9974, 0.0], ["Ga", 0.164, 0.3325, 0.0024], ["Ga", 0.362, 0.6599, 0.9971], ["Ga", 0.3427, 0.1719, 0.0004], ["Ga", 0.4996, 0.5106, 0.9993], ["Ga", 0.6744, 0.8387, 0.0015], ["Ga", 0.503, 0.9985, 0.9973], ["Ga", 0.6697, 0.3347, 0.9979], ["Ga", 0.8292, 0.6634, 0.0026], ["Ga", 0.8329, 0.1693, 0.0013], ["N", 0.184, 0.6686, 0.0124], ["N", 0.3388, 0.0031, 0.0134], ["N", 0.171, 0.1671, 0.0131], ["N", 0.3277, 0.4903, 0.0165], ["N", 0.5055, 0.8365, 0.0137], ["N", 0.5055, 0.3431, 0.0128], ["N", 0.6699, 0.6705, 0.0162], ["N", 0.8418, 0.0065, 0.0151], ["N", 0.6642, 0.1665, 0.0142], ["N", 0.8369, 0.4996, 0.0135], ["N", 0.0034, 0.8293, 0.014], ["N", 0.0006, 0.3349, 0.0152], ["Ga", 0.1702, 0.667, 0.0566], ["Ga", 0.3349, 0.0006, 0.0571], ["Ga", 0.1674, 0.1668, 0.0573], ["Ga", 0.3329, 0.4996, 0.0584], ["Ga", 0.4999, 0.8337, 0.057], ["Ga", 0.5013, 0.3357, 0.0567], ["Ga", 0.6666, 0.6671, 0.0584], ["Ga", 0.8344, 0.0009, 0.0578], ["Ga", 0.6656, 0.1664, 0.057], ["Ga", 0.8331, 0.499, 0.0573], ["Ga", 0.0005, 0.8329, 0.0575], ["Ga", 1.0, 0.3332, 0.0581], ["N", 0.0, 0.5, 0.0716], ["N", 0.1667, 0.8333, 0.0716], ["N", 0.0, 0.0, 0.0716], ["N", 0.1667, 0.3333, 0.0716], ["N", 0.3333, 0.6667, 0.0716], ["N", 0.3333, 0.1667, 0.0716], ["N", 0.5, 0.5, 0.0716], ["N", 0.6667, 0.8333, 0.0716], ["N", 0.5, 0.0, 0.0716], ["N", 0.6667, 0.3333, 0.0716], ["N", 0.8333, 0.6667, 0.0716], ["N", 0.8333, 0.1667, 0.0716], ["Ga", 0.0, 0.5, 0.1149], ["Ga", 0.1667, 0.8333, 0.1149], ["Ga", 0.0, 0.0, 0.1149], ["Ga", 0.1667, 0.3333, 0.1149], ["Ga", 0.3333, 0.6667, 0.1149], ["Ga", 0.3333, 0.1667, 0.1149], ["Ga", 0.5, 0.5, 0.1149], ["Ga", 0.6667, 0.8333, 0.1149], ["Ga", 0.5, 0.0, 0.1149], ["Ga", 0.6667, 0.3333, 0.1149], ["Ga", 0.8333, 0.6667, 0.1149], ["Ga", 0.8333, 0.1667, 0.1149], ["N", 0.1667, 0.6667, 0.129], ["N", 0.3333, 1.0, 0.129], ["N", 0.1667, 0.1667, 0.129], ["N", 0.3333, 0.5, 0.129], ["N", 0.5, 0.8333, 0.129], ["N", 0.5, 0.3333, 0.129], ["N", 0.6667, 0.6667, 0.129], ["N", 0.8333, 1.0, 0.129], ["N", 0.6667, 0.1667, 0.129], ["N", 0.8333, 0.5, 0.129], ["N", 0.0, 0.8333, 0.129], ["N", 1.0, 0.3333, 0.129], ["Ga", 0.1667, 0.6667, 0.1723], ["Ga", 0.3333, 1.0, 0.1723], ["Ga", 0.1667, 0.1667, 0.1723], ["Ga", 0.3333, 0.5, 0.1723], ["Ga", 0.5, 0.8333, 0.1723], ["Ga", 0.5, 0.3333, 0.1723], ["Ga", 0.6667, 0.6667, 0.1723], ["Ga", 0.8333, 1.0, 0.1723], ["Ga", 0.6667, 0.1667, 0.1723], ["Ga", 0.8333, 0.5, 0.1723], ["Ga", 0.0, 0.8333, 0.1723], ["Ga", 1.0, 0.3333, 0.1723], ["N", 0.0, 0.5, 0.1865], ["N", 0.1667, 0.8333, 0.1865], ["N", 0.0, 0.0, 0.1865], ["N", 0.1667, 0.3333, 0.1865], ["N", 0.3333, 0.6667, 0.1865], ["N", 0.3333, 0.1667, 0.1865], ["N", 0.5, 0.5, 0.1865], ["N", 0.6667, 0.8333, 0.1865], ["N", 0.5, 0.0, 0.1865], ["N", 0.6667, 0.3333, 0.1865], ["N", 0.8333, 0.6667, 0.1865], ["N", 0.8333, 0.1667, 0.1865], ["Ga", 0.0, 0.5, 0.2298], ["Ga", 0.1667, 0.8333, 0.2298], ["Ga", 0.0, 0.0, 0.2298], ["Ga", 0.1667, 0.3333, 0.2298], ["Ga", 0.3333, 0.6667, 0.2298], ["Ga", 0.3333, 0.1667, 0.2298], ["Ga", 0.5, 0.5, 0.2298], ["Ga", 0.6667, 0.8333, 0.2298], ["Ga", 0.5, 0.0, 0.2298], ["Ga", 0.6667, 0.3333, 0.2298], ["Ga", 0.8333, 0.6667, 0.2298], ["Ga", 0.8333, 0.1667, 0.2298], ["N", 0.1667, 0.6667, 0.2439], ["N", 0.3333, 1.0, 0.2439], ["N", 0.1667, 0.1667, 0.2439], ["N", 0.3333, 0.5, 0.2439], ["N", 0.5, 0.8333, 0.2439], ["N", 0.5, 0.3333, 0.2439], ["N", 0.6667, 0.6667, 0.2439], ["N", 0.8333, 1.0, 0.2439], ["N", 0.6667, 0.1667, 0.2439], ["N", 0.8333, 0.5, 0.2439], ["N", 0.0, 0.8333, 0.2439], ["N", 1.0, 0.3333, 0.2439], ["H", 0.3333, 1.0, 0.2665], ["H", 0.1667, 0.1667, 0.2665], ["H", 0.3333, 0.5, 0.2665], ["H", 0.5, 0.8333, 0.2665], ["H", 0.6667, 0.6667, 0.2665], ["H", 0.6667, 0.1667, 0.2665], ["H", 0.8333, 0.5, 0.2665], ["H", 0.0, 0.8333, 0.2665], ["H", 1.0, 0.3333, 0.2665], ["N", 0.1899, 0.862, 0.6625], ["Hf", 0.678, 0.0162, 0.6906], ["N", 0.3672, 0.0225, 0.8993], ["O", 0.7653, 0.5077, 0.8826], ["O", 0.0873, 0.5984, 0.7588], ["O", 0.713, 0.7257, 0.7577], ["O", 0.2071, 0.1505, 0.8271], ["O", 0.8552, 0.4231, 0.7178], ["N", 0.1905, 0.3034, 0.7193], ["O", 0.3725, 0.1619, 0.662], ["O", 0.052, 0.9318, 0.855], ["N", 0.1548, 0.1342, 0.8983], ["O", 0.5512, 0.4791, 0.8152], ["Hf", 0.1751, 0.1665, 0.9414], ["O", 0.934, 0.3985, 0.8243], ["Hf", 0.3839, 0.8653, 0.8144], ["O", 0.6063, 0.8319, 0.9109], ["O", 0.7097, 0.5452, 0.7134], ["Hf", 0.5479, 0.7989, 0.7581], ["O", 0.8921, 0.1864, 0.7182], ["O", 0.4167, 0.5469, 0.8548], ["Ta", 0.9837, 0.3402, 0.9399], ["O", 0.897, 0.118, 0.9099], ["O", 0.6114, 0.0243, 0.8214], ["Hf", 0.0224, 0.1539, 0.6916], ["Hf", 0.116, 0.9594, 0.8032], ["Hf", 0.6375, 0.6743, 0.6903], ["O", 0.4054, 0.5881, 0.7648], ["O", 0.5262, 0.9951, 0.6616], ["N", 0.4771, 0.6164, 0.9672], ["O", 0.614, 0.8362, 0.7153], ["Hf", 0.5778, 0.4913, 0.865], ["Hf", 0.4258, 0.2469, 0.812], ["O", 0.0421, 0.8608, 0.7618], ["Hf", 0.1807, 0.8024, 0.7468], ["O", 0.5001, 0.3259, 0.7434], ["O", 0.0588, 0.095, 0.7773], ["Hf", 0.0721, 0.5741, 0.8029], ["O", 0.6437, 0.3217, 0.958], ["Hf", 0.3621, 0.3937, 0.7459], ["N", 0.8317, 0.1957, 0.9597], ["Hf", 0.4023, 0.56, 0.8098], ["O", 0.7363, 0.967, 0.7693], ["Hf", 0.2742, 0.0926, 0.8684], ["O", 0.7471, 0.6709, 0.8462], ["N", 0.9391, 0.9536, 0.7111], ["Ta", 0.7498, 0.9377, 0.8156], ["Hf", 0.5137, 0.1605, 0.9345], ["N", 0.0255, 0.9928, 0.9585], ["Hf", 0.8941, 0.9232, 0.7549], ["O", 0.8158, 0.5536, 0.7833], ["Hf", 0.8791, 0.4288, 0.8664], ["O", 0.6445, 0.1353, 0.9048], ["O", 0.8777, 0.1409, 0.8081], ["Hf", 0.7534, 0.2306, 0.8065], ["O", 0.7073, 0.2568, 0.8502], ["O", 0.1413, 0.5049, 0.7059], ["O", 0.9648, 0.3918, 0.901], ["O", 0.0184, 0.4978, 0.9604], ["Hf", 0.6393, 0.6953, 0.939], ["O", 0.8444, 0.1373, 0.6634], ["O", 0.545, 0.5751, 0.9023], ["O", 0.6697, 0.8417, 0.663], ["Hf", 0.0096, 0.3771, 0.7389], ["Hf", 0.4501, 0.6993, 0.8848], ["O", 0.0333, 0.7179, 0.7099], ["Hf", 0.2713, 0.8358, 0.922], ["O", 0.7177, 0.8845, 0.9614], ["O", 0.1631, 0.8224, 0.9592], ["O", 0.0379, 0.0246, 0.6582], ["O", 0.2891, 0.0153, 0.7255], ["Hf", 0.923, 0.7362, 0.8707], ["N", 0.5896, 0.2436, 0.7867], ["Hf", 0.5354, 0.0714, 0.8642], ["O", 0.2987, 0.6809, 0.9097], ["Hf", 0.2891, 0.4684, 0.6853], ["O", 0.4934, 0.5361, 0.6609], ["O", 0.3152, 0.3519, 0.7923], ["N", 0.4588, 0.2774, 0.8601], ["O", 0.8558, 0.8012, 0.907], ["Ta", 0.818, 0.5095, 0.6843], ["Hf", 0.7307, 0.6619, 0.7994], ["O", 0.4597, 0.8549, 0.8603], ["O", 0.1585, 0.3113, 0.6593], ["O", 0.1699, 0.7981, 0.8002], ["Hf", 0.7001, 0.0212, 0.9334], ["O", 0.078, 0.7724, 0.9052], ["Hf", 0.3742, 0.0165, 0.6857], ["O", 0.9988, 0.6264, 0.8477], ["Ta", 0.9776, 0.0827, 0.8771], ["O", 0.2687, 0.639, 0.8177], ["N", 0.8803, 0.8735, 0.8055], ["O", 0.307, 0.8019, 0.7121], ["Hf", 0.4583, 0.0947, 0.7541], ["O", 0.7995, 0.6693, 0.9608], ["O", 0.1025, 0.3965, 0.7817], ["O", 0.6896, 0.3656, 0.6616], ["Hf", 0.0029, 0.8543, 0.6823], ["O", 0.3044, 0.0865, 0.7814], ["N", 0.5767, 0.7562, 0.8067], ["Hf", 0.9776, 0.8082, 0.9406], ["O", 0.4556, 0.5434, 0.7138], ["O", 0.9829, 0.5361, 0.6604], ["Hf", 0.7186, 0.4121, 0.7522], ["O", 0.3486, 0.1765, 0.9574], ["O", 0.1408, 0.3216, 0.9568], ["Hf", 0.0917, 0.2392, 0.8066], ["O", 0.5646, 0.0903, 0.7153], ["N", 0.3645, 0.0224, 0.835], ["O", 0.3002, 0.6316, 0.6595], ["N", 0.4227, 0.8965, 0.769], ["O", 0.0462, 0.2344, 0.8527], ["N", 0.5018, 0.9926, 0.9545], ["Hf", 0.171, 0.6807, 0.6825], ["O", 0.8006, 0.9616, 0.857], ["O", 0.8399, 0.3262, 0.7668], ["N", 0.824, 0.6844, 0.6648]]}, "structure_after_r2scan": {"lattice_angstrom": [[9.567, 5.524, 0.0], [-9.567, 5.524, 0.0], [0.0, 0.0, 45.217]], "sites_fractional": [["Ga", 0.9956, 0.5019, 0.6193], ["Ga", 0.1708, 0.8385, 0.6209], ["Ga", 0.0042, 0.0021, 0.6182], ["Ga", 0.1639, 0.3277, 0.6185], ["Ga", 0.3311, 0.6618, 0.6192], ["Ga", 0.3369, 0.1664, 0.6225], ["Ga", 0.4993, 0.5027, 0.6208], ["Ga", 0.6679, 0.833, 0.6223], ["Ga", 0.5027, 0.9975, 0.6202], ["Ga", 0.6663, 0.3343, 0.6204], ["Ga", 0.8303, 0.6683, 0.6218], ["Ga", 0.8342, 0.1621, 0.6224], ["N", 0.1661, 0.6675, 0.6063], ["N", 0.3388, 0.002, 0.6061], ["N", 0.1726, 0.1666, 0.6053], ["N", 0.3306, 0.4959, 0.6056], ["N", 0.4998, 0.8296, 0.6068], ["N", 0.5003, 0.3355, 0.6073], ["N", 0.6658, 0.6678, 0.6065], ["N", 0.8336, 0.9984, 0.6063], ["N", 0.6696, 0.1672, 0.6076], ["N", 0.8302, 0.5022, 0.6058], ["N", 0.0, 0.8314, 0.6063], ["N", 0.9967, 0.3327, 0.6073], ["Ga", 0.1667, 0.6673, 0.5632], ["Ga", 0.334, 0.0005, 0.5633], ["Ga", 0.1684, 0.1666, 0.5627], ["Ga", 0.3334, 0.4995, 0.5628], ["Ga", 0.5004, 0.8329, 0.5634], ["Ga", 0.4995, 0.3335, 0.5638], ["Ga", 0.6669, 0.6672, 0.5635], ["Ga", 0.8328, 0.9995, 0.5633], ["Ga", 0.6674, 0.167, 0.5637], ["Ga", 0.8326, 0.5009, 0.563], ["Ga", 0.9997, 0.8322, 0.5633], ["Ga", 0.9989, 0.3329, 0.5635], ["N", 0.0, 0.5, 0.5489], ["N", 0.1667, 0.8333, 0.5489], ["N", 0.0, 0.0, 0.5489], ["N", 0.1667, 0.3333, 0.5489], ["N", 0.3333, 0.6667, 0.5489], ["N", 0.3333, 0.1667, 0.5489], ["N", 0.5, 0.5, 0.5489], ["N", 0.6667, 0.8333, 0.5489], ["N", 0.5, 0.0, 0.5489], ["N", 0.6667, 0.3333, 0.5489], ["N", 0.8333, 0.6667, 0.5489], ["N", 0.8333, 0.1667, 0.5489], ["Ga", 0.0, 0.5, 0.5056], ["Ga", 0.1667, 0.8333, 0.5056], ["Ga", 0.0, 0.0, 0.5056], ["Ga", 0.1667, 0.3333, 0.5056], ["Ga", 0.3333, 0.6667, 0.5056], ["Ga", 0.3333, 0.1667, 0.5056], ["Ga", 0.5, 0.5, 0.5056], ["Ga", 0.6667, 0.8333, 0.5056], ["Ga", 0.5, 0.0, 0.5056], ["Ga", 0.6667, 0.3333, 0.5056], ["Ga", 0.8333, 0.6667, 0.5056], ["Ga", 0.8333, 0.1667, 0.5056], ["N", 0.1667, 0.6667, 0.4915], ["N", 0.3333, 1.0, 0.4915], ["N", 0.1667, 0.1667, 0.4915], ["N", 0.3333, 0.5, 0.4915], ["N", 0.5, 0.8333, 0.4915], ["N", 0.5, 0.3333, 0.4915], ["N", 0.6667, 0.6667, 0.4915], ["N", 0.8333, 1.0, 0.4915], ["N", 0.6667, 0.1667, 0.4915], ["N", 0.8333, 0.5, 0.4915], ["N", 0.0, 0.8333, 0.4915], ["N", 1.0, 0.3333, 0.4915], ["Ga", 0.1667, 0.6667, 0.4482], ["Ga", 0.3333, 1.0, 0.4482], ["Ga", 0.1667, 0.1667, 0.4482], ["Ga", 0.3333, 0.5, 0.4482], ["Ga", 0.5, 0.8333, 0.4482], ["Ga", 0.5, 0.3333, 0.4482], ["Ga", 0.6667, 0.6667, 0.4482], ["Ga", 0.8333, 1.0, 0.4482], ["Ga", 0.6667, 0.1667, 0.4482], ["Ga", 0.8333, 0.5, 0.4482], ["Ga", 0.0, 0.8333, 0.4482], ["Ga", 1.0, 0.3333, 0.4482], ["N", 0.0, 0.5, 0.434], ["N", 0.1667, 0.8333, 0.434], ["N", 0.0, 0.0, 0.434], ["N", 0.1667, 0.3333, 0.434], ["N", 0.3333, 0.6667, 0.434], ["N", 0.3333, 0.1667, 0.434], ["N", 0.5, 0.5, 0.434], ["N", 0.6667, 0.8333, 0.434], ["N", 0.5, 0.0, 0.434], ["N", 0.6667, 0.3333, 0.434], ["N", 0.8333, 0.6667, 0.434], ["N", 0.8333, 0.1667, 0.434], ["Ga", 0.0, 0.5, 0.3908], ["Ga", 0.1667, 0.8333, 0.3908], ["Ga", 0.0, 0.0, 0.3908], ["Ga", 0.1667, 0.3333, 0.3908], ["Ga", 0.3333, 0.6667, 0.3908], ["Ga", 0.3333, 0.1667, 0.3908], ["Ga", 0.5, 0.5, 0.3908], ["Ga", 0.6667, 0.8333, 0.3908], ["Ga", 0.5, 0.0, 0.3908], ["Ga", 0.6667, 0.3333, 0.3908], ["Ga", 0.8333, 0.6667, 0.3908], ["Ga", 0.8333, 0.1667, 0.3908], ["N", 0.1667, 0.6667, 0.3766], ["N", 0.3333, 1.0, 0.3766], ["N", 0.1667, 0.1667, 0.3766], ["N", 0.3333, 0.5, 0.3766], ["N", 0.5, 0.8333, 0.3766], ["N", 0.5, 0.3333, 0.3766], ["N", 0.6667, 0.6667, 0.3766], ["N", 0.8333, 1.0, 0.3766], ["N", 0.6667, 0.1667, 0.3766], ["N", 0.8333, 0.5, 0.3766], ["N", 0.0, 0.8333, 0.3766], ["N", 1.0, 0.3333, 0.3766], ["H", 0.3333, 1.0, 0.354], ["H", 0.1667, 0.1667, 0.354], ["H", 0.3333, 0.5, 0.354], ["H", 0.5, 0.8333, 0.354], ["H", 0.6667, 0.6667, 0.354], ["H", 0.6667, 0.1667, 0.354], ["H", 0.8333, 0.5, 0.354], ["H", 0.0, 0.8333, 0.354], ["H", 1.0, 0.3333, 0.354], ["Ga", 0.0041, 0.5048, 0.0006], ["Ga", 0.1684, 0.8328, 0.9991], ["Ga", 0.9985, 0.9982, 0.0013], ["Ga", 0.1604, 0.3318, 0.0018], ["Ga", 0.3566, 0.6594, 0.9969], ["Ga", 0.337, 0.1701, 0.9998], ["Ga", 0.4943, 0.5087, 0.9994], ["Ga", 0.6719, 0.8389, 0.002], ["Ga", 0.4984, 0.9975, 0.998], ["Ga", 0.6634, 0.3317, 0.9972], ["Ga", 0.8282, 0.6659, 0.0003], ["Ga", 0.8282, 0.1686, 0.0013], ["N", 0.1794, 0.669, 0.0114], ["N", 0.3327, 0.0012, 0.0131], ["N", 0.1686, 0.1684, 0.0137], ["N", 0.3236, 0.4902, 0.0165], ["N", 0.502, 0.8344, 0.014], ["N", 0.5005, 0.3409, 0.0127], ["N", 0.6678, 0.6693, 0.0154], ["N", 0.8374, 0.0064, 0.0156], ["N", 0.6601, 0.1664, 0.0145], ["N", 0.8324, 0.4998, 0.0124], ["N", 0.9997, 0.8287, 0.0141], ["N", 0.9976, 0.335, 0.0149], ["Ga", 0.1699, 0.6674, 0.056], ["Ga", 0.3337, 0.0001, 0.0568], ["Ga", 0.1676, 0.1675, 0.0574], ["Ga", 0.3322, 0.4993, 0.0584], ["Ga", 0.4995, 0.8335, 0.0571], ["Ga", 0.5005, 0.335, 0.0564], ["Ga", 0.6669, 0.6669, 0.0579], ["Ga", 0.8338, 0.0011, 0.058], ["Ga", 0.665, 0.1665, 0.0571], ["Ga", 0.8324, 0.4994, 0.0566], ["Ga", 0.9999, 0.8321, 0.0573], ["Ga", 0.9997, 0.3334, 0.0578], ["N", 0.0, 0.5, 0.0716], ["N", 0.1667, 0.8333, 0.0716], ["N", 0.0, 0.0, 0.0716], ["N", 0.1667, 0.3333, 0.0716], ["N", 0.3333, 0.6667, 0.0716], ["N", 0.3333, 0.1667, 0.0716], ["N", 0.5, 0.5, 0.0716], ["N", 0.6667, 0.8333, 0.0716], ["N", 0.5, 0.0, 0.0716], ["N", 0.6667, 0.3333, 0.0716], ["N", 0.8333, 0.6667, 0.0716], ["N", 0.8333, 0.1667, 0.0716], ["Ga", 0.0, 0.5, 0.1149], ["Ga", 0.1667, 0.8333, 0.1149], ["Ga", 0.0, 0.0, 0.1149], ["Ga", 0.1667, 0.3333, 0.1149], ["Ga", 0.3333, 0.6667, 0.1149], ["Ga", 0.3333, 0.1667, 0.1149], ["Ga", 0.5, 0.5, 0.1149], ["Ga", 0.6667, 0.8333, 0.1149], ["Ga", 0.5, 0.0, 0.1149], ["Ga", 0.6667, 0.3333, 0.1149], ["Ga", 0.8333, 0.6667, 0.1149], ["Ga", 0.8333, 0.1667, 0.1149], ["N", 0.1667, 0.6667, 0.129], ["N", 0.3333, 1.0, 0.129], ["N", 0.1667, 0.1667, 0.129], ["N", 0.3333, 0.5, 0.129], ["N", 0.5, 0.8333, 0.129], ["N", 0.5, 0.3333, 0.129], ["N", 0.6667, 0.6667, 0.129], ["N", 0.8333, 1.0, 0.129], ["N", 0.6667, 0.1667, 0.129], ["N", 0.8333, 0.5, 0.129], ["N", 0.0, 0.8333, 0.129], ["N", 1.0, 0.3333, 0.129], ["Ga", 0.1667, 0.6667, 0.1723], ["Ga", 0.3333, 1.0, 0.1723], ["Ga", 0.1667, 0.1667, 0.1723], ["Ga", 0.3333, 0.5, 0.1723], ["Ga", 0.5, 0.8333, 0.1723], ["Ga", 0.5, 0.3333, 0.1723], ["Ga", 0.6667, 0.6667, 0.1723], ["Ga", 0.8333, 1.0, 0.1723], ["Ga", 0.6667, 0.1667, 0.1723], ["Ga", 0.8333, 0.5, 0.1723], ["Ga", 0.0, 0.8333, 0.1723], ["Ga", 1.0, 0.3333, 0.1723], ["N", 0.0, 0.5, 0.1865], ["N", 0.1667, 0.8333, 0.1865], ["N", 0.0, 0.0, 0.1865], ["N", 0.1667, 0.3333, 0.1865], ["N", 0.3333, 0.6667, 0.1865], ["N", 0.3333, 0.1667, 0.1865], ["N", 0.5, 0.5, 0.1865], ["N", 0.6667, 0.8333, 0.1865], ["N", 0.5, 0.0, 0.1865], ["N", 0.6667, 0.3333, 0.1865], ["N", 0.8333, 0.6667, 0.1865], ["N", 0.8333, 0.1667, 0.1865], ["Ga", 0.0, 0.5, 0.2298], ["Ga", 0.1667, 0.8333, 0.2298], ["Ga", 0.0, 0.0, 0.2298], ["Ga", 0.1667, 0.3333, 0.2298], ["Ga", 0.3333, 0.6667, 0.2298], ["Ga", 0.3333, 0.1667, 0.2298], ["Ga", 0.5, 0.5, 0.2298], ["Ga", 0.6667, 0.8333, 0.2298], ["Ga", 0.5, 0.0, 0.2298], ["Ga", 0.6667, 0.3333, 0.2298], ["Ga", 0.8333, 0.6667, 0.2298], ["Ga", 0.8333, 0.1667, 0.2298], ["N", 0.1667, 0.6667, 0.2439], ["N", 0.3333, 1.0, 0.2439], ["N", 0.1667, 0.1667, 0.2439], ["N", 0.3333, 0.5, 0.2439], ["N", 0.5, 0.8333, 0.2439], ["N", 0.5, 0.3333, 0.2439], ["N", 0.6667, 0.6667, 0.2439], ["N", 0.8333, 1.0, 0.2439], ["N", 0.6667, 0.1667, 0.2439], ["N", 0.8333, 0.5, 0.2439], ["N", 0.0, 0.8333, 0.2439], ["N", 1.0, 0.3333, 0.2439], ["H", 0.3333, 1.0, 0.2665], ["H", 0.1667, 0.1667, 0.2665], ["H", 0.3333, 0.5, 0.2665], ["H", 0.5, 0.8333, 0.2665], ["H", 0.6667, 0.6667, 0.2665], ["H", 0.6667, 0.1667, 0.2665], ["H", 0.8333, 0.5, 0.2665], ["H", 0.0, 0.8333, 0.2665], ["H", 1.0, 0.3333, 0.2665], ["N", 0.1845, 0.8525, 0.6628], ["Hf", 0.6682, 0.0052, 0.6911], ["N", 0.3518, 0.0016, 0.899], ["O", 0.7451, 0.487, 0.8821], ["O", 0.0666, 0.5751, 0.7586], ["O", 0.6914, 0.7066, 0.7557], ["O", 0.188, 0.1248, 0.8263], ["O", 0.8438, 0.4071, 0.7177], ["N", 0.1731, 0.2904, 0.7196], ["O", 0.3644, 0.156, 0.6622], ["O", 0.0385, 0.8921, 0.85], ["N", 0.1098, 0.0559, 0.9018], ["O", 0.5284, 0.4575, 0.8147], ["Hf", 0.1619, 0.1583, 0.94], ["O", 0.9104, 0.3699, 0.8246], ["Hf", 0.3596, 0.8427, 0.8143], ["O", 0.5874, 0.821, 0.9119], ["O", 0.6965, 0.5288, 0.7129], ["Hf", 0.5244, 0.7772, 0.7574], ["O", 0.8743, 0.1679, 0.7181], ["O", 0.3999, 0.5327, 0.8548], ["Ta", 0.9716, 0.3328, 0.9396], ["O", 0.8802, 0.1026, 0.911], ["O", 0.5884, 0.9992, 0.821], ["Hf", 0.0083, 0.141, 0.6911], ["Hf", 0.0901, 0.9329, 0.8026], ["Hf", 0.6278, 0.6624, 0.6914], ["O", 0.3813, 0.5661, 0.7647], ["O", 0.5181, 0.9891, 0.6616], ["N", 0.4659, 0.6091, 0.9671], ["O", 0.5986, 0.8224, 0.7152], ["Hf", 0.5561, 0.474, 0.8642], ["Hf", 0.4042, 0.224, 0.8119], ["O", 0.0172, 0.8379, 0.7607], ["Hf", 0.1582, 0.7801, 0.7473], ["O", 0.481, 0.3053, 0.7428], ["O", 0.0362, 0.0737, 0.7774], ["Hf", 0.0503, 0.5457, 0.8028], ["O", 0.627, 0.3108, 0.9576], ["Hf", 0.345, 0.3748, 0.7459], ["N", 0.821, 0.1897, 0.96], ["Hf", 0.3773, 0.5361, 0.8093], ["O", 0.7121, 0.9475, 0.7694], ["Hf", 0.2509, 0.0683, 0.8678], ["O", 0.7299, 0.6464, 0.8443], ["N", 0.9251, 0.9415, 0.7106], ["Ta", 0.7248, 0.9134, 0.8152], ["Hf", 0.4969, 0.1479, 0.934], ["N", 0.0169, 0.9979, 0.9605], ["Hf", 0.8718, 0.9059, 0.7542], ["O", 0.792, 0.5313, 0.782], ["Hf", 0.8516, 0.3999, 0.8661], ["O", 0.6298, 0.1241, 0.9049], ["O", 0.8571, 0.117, 0.8094], ["Hf", 0.7315, 0.205, 0.806], ["O", 0.6775, 0.2334, 0.8491], ["O", 0.1259, 0.4892, 0.7053], ["O", 0.947, 0.3736, 0.9004], ["O", 0.0086, 0.4925, 0.9596], ["Hf", 0.6259, 0.6894, 0.939], ["O", 0.835, 0.1279, 0.6631], ["O", 0.5364, 0.5672, 0.9023], ["O", 0.6627, 0.833, 0.6633], ["Hf", 0.9961, 0.3613, 0.7389], ["Hf", 0.4327, 0.681, 0.8855], ["O", 0.0167, 0.6972, 0.709], ["Hf", 0.2449, 0.8134, 0.9201], ["O", 0.706, 0.8782, 0.9618], ["O", 0.1482, 0.8235, 0.9574], ["O", 0.0299, 0.0132, 0.6583], ["O", 0.2692, 0.9951, 0.7246], ["Hf", 0.9053, 0.7081, 0.8683], ["N", 0.5696, 0.2218, 0.7859], ["Hf", 0.5161, 0.0441, 0.8645], ["O", 0.2798, 0.6597, 0.9104], ["Hf", 0.2778, 0.4566, 0.6857], ["O", 0.4865, 0.5294, 0.6611], ["O", 0.2934, 0.3277, 0.792], ["N", 0.4256, 0.2626, 0.8607], ["O", 0.8499, 0.8138, 0.9014], ["Ta", 0.814, 0.5018, 0.6849], ["Hf", 0.7059, 0.639, 0.7978], ["O", 0.437, 0.83, 0.8601], ["O", 0.1508, 0.3008, 0.6592], ["O", 0.1469, 0.774, 0.7996], ["Hf", 0.6825, 0.0124, 0.9344], ["O", 0.0549, 0.7486, 0.9035], ["Hf", 0.3649, 0.0096, 0.6854], ["O", 0.9778, 0.5956, 0.8471], ["Ta", 0.9349, 0.0302, 0.8803], ["O", 0.2469, 0.6169, 0.8179], ["N", 0.8543, 0.8503, 0.8042], ["O", 0.2919, 0.781, 0.7139], ["Hf", 0.4371, 0.0718, 0.7542], ["O", 0.8035, 0.6833, 0.9582], ["O", 0.0836, 0.3758, 0.7835], ["O", 0.6875, 0.3601, 0.6611], ["Hf", 0.9957, 0.8447, 0.6831], ["O", 0.2835, 0.0595, 0.7815], ["N", 0.5537, 0.731, 0.8057], ["Hf", 0.9748, 0.8294, 0.9359], ["O", 0.4427, 0.5263, 0.7142], ["O", 0.9768, 0.529, 0.6598], ["Hf", 0.6999, 0.3876, 0.7515], ["O", 0.3338, 0.1683, 0.9569], ["O", 0.13, 0.316, 0.956], ["Hf", 0.0696, 0.2119, 0.8078], ["O", 0.5497, 0.0746, 0.7158], ["N", 0.3515, 0.0065, 0.8358], ["O", 0.2931, 0.622, 0.6595], ["N", 0.4002, 0.8736, 0.7693], ["O", 0.0234, 0.1796, 0.8549], ["N", 0.4946, 0.9892, 0.9557], ["Hf", 0.1641, 0.6692, 0.6828], ["O", 0.765, 0.9299, 0.8573], ["O", 0.8228, 0.3049, 0.7668], ["N", 0.8181, 0.6772, 0.6651]]}, "definitions": "The barrier for holes is the channel's valence edge less the insulator's, and that for electrons is the insulator's conduction edge less the channel's. By our own rule, the glass's valence edge passes over one filled level for every 20 anions, which in oxides usually puts it 0.2 to 0.7 eV under the highest, and with nitrogen can put it further. Its conduction edge passes over up to as many empty levels that are spread over fewer than ten atoms.", "run_times": ["r²SCAN and HSE06 on the channel's crystal (4 atoms): 11 s on 16 vCPUs (Intel Xeon).", "melt, quench and vibrations of the glass with PET-MAD, 6 runs (100 atoms): 793 to 1,960 s each on 4 vCPUs (AMD EPYC, Intel Xeon).", "r²SCAN relaxation of the glass in the DFT code, 6 runs (100 atoms): 188 to 767 s each on 16 vCPUs (AMD EPYC).", "levels of the glass in the DFT code, once with HSE06 and twice with dielectric-dependent PBE0, 6 runs (100 atoms): 461 to 611 s each on 16 vCPUs (AMD EPYC, Intel Xeon).", "melt and quench of the insulator on the channel with PET-MAD, 10 runs (285 atoms): 1,382 to 2,655 s each on 16 vCPUs (AMD EPYC).", "r²SCAN relaxation of the stack in the DFT code, 10 runs (375 atoms): 460 to 937 s each on 16 vCPUs (AMD EPYC, Intel Xeon)."]}